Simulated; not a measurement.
{"formula": "Sc3RhGaAl2Sn2", "space_group": "Amm2", "property": "Bader charges", "method": {"name": "r²SCAN, with Bader's analysis of the density", "program": "our DFT code", "known_error": "In our tests on over 100 crystals, our DFT code's and VASP's mean charges of an element differed by 0.01 e in the median, and by about 0.3 e at most, in perchlorates, where our DFT code's match a calculation with all the electrons."}, "notes": ["A Bader charge is not an oxidation state: in a salt it's usually smaller, and in an alloy it also counts how the atoms share the space.", "Our own script averages the atoms' charges, and gives any maximum of the density on a bond between two like atoms of a non-metal or metalloid to those atoms.", "Electrons between the atoms, as in an electride, count as an atom's unless the density has a maximum there.", "The values leave out spin–orbit coupling."], "structure": {"cell": {"a": 4.16, "b": 12.013, "c": 6.986}, "sites": [["Sc", "2a", 0, 0, 0], ["Sc", "4d", 0, 0.1962, 0.4091], ["Rh", "2a", 0, 0, 0.6112], ["Ga", "2b", 0.5, 0, 0.3801], ["Al", "4e", 0.5, 0.112, 0.7201], ["Sn", "4e", 0.5, 0.1672, 0.1063]], "relaxed_in": "r²SCAN", "starting_structure": "a calculated one from the Open Quantum Materials Database"}, "values": {"mean_charges_e": {"Sc": 1.5, "Rh": -2.93, "Ga": -0.26, "Al": 1.3, "Sn": -1.95}, "mean_basin_volumes_Å3": {"Sc": 12.2, "Rh": 29.8, "Ga": 18.8, "Al": 10.8, "Sn": 33.8}}, "ground_state": {"method": "r²SCAN", "program": "our DFT code", "energy_above_hull_meV_per_atom": 51, "magnetic_order": "none"}, "run_times": {"this_property": ["Our DFT code, r²SCAN single point with Bader charges (9 atoms, 480 k-points): 55 s on 4 vCPUs (Intel Xeon)."]}}